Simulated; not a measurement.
{"formula": "C32H24Br4N8O10Zn", "space_group": "P-1", "property": "point defect", "of": {"defect": "H vacancy", "site_is_one_of": [["H", "2i", 0.0308, 0.7336, 0.738], ["H", "2i", 0.0469, 0.4033, 0.6188], ["H", "2i", 0.0274, 0.2811, 0.0104], ["H", "2i", 0.1783, 0.8192, 0.1485], ["H", "2i", 0.2433, 0.7973, 0.0153], ["H", "2i", 0.2557, 0.7929, 0.8353], ["H", "2i", 0.2556, 0.4563, 0.9484], ["H", "2i", 0.3388, 0.7854, 0.6208], ["H", "2i", 0.3551, 0.4685, 0.5082], ["H", "2i", 0.3402, 0.0817, 0.8083], ["H", "2i", 0.3882, 0.6683, 0.8868], ["H", "2i", 0.4154, 0.7525, 0.2642]]}, "method": {"name": "r²SCAN+rVV10 supercell at one k-point, searched from several starting structures in PBEsol, corrected for its size, and set against HSE06's band edges", "program": "VASP 6.6.1, with our DFT code for the band edges and the permittivity, and pydefect 0.10.1 for the correction"}, "notes": ["The remaining notes are on the crystal's structure and ground state.", "The gap in r²SCAN+rVV10 is typically 20 to 30% too narrow, by our tests."], "caution": "Some of these results are doubtful; see the notes after them.", "structure": {"cell": {"a": 7.924, "b": 10.64, "c": 11.462, "alpha": 62.13, "beta": 77, "gamma": 83.96}, "sites": [["Zn", "1a", 0, 0, 0], ["C", "2i", 0.0091, 0.9624, 0.3971], ["C", "2i", 0.014, 0.5666, 0.6845], ["C", "2i", 0.0195, 0.9224, 0.285], ["C", "2i", 0.0986, 0.6738, 0.6869], ["C", "2i", 0.1063, 0.49, 0.6198], ["C", "2i", 0.1404, 0.0649, 0.5038], ["C", "2i", 0.1504, 0.0262, 0.4018], ["C", "2i", 0.1524, 0.2777, 0.9497], ["C", "2i", 0.1671, 0.4575, 0.2522], ["C", "2i", 0.2698, 0.7018, 0.6218], ["C", "2i", 0.2784, 0.527, 0.5581], ["C", "2i", 0.2797, 0.3755, 0.9147], ["C", "2i", 0.3281, 0.1664, 0.8369], ["C", "2i", 0.4223, 0.5399, 0.1906], ["C", "2i", 0.4396, 0.3648, 0.8385], ["C", "2i", 0.4637, 0.259, 0.7967], ["O", "2i", 0.0421, 0.9868, 0.815], ["O", "2i", 0.0888, 0.8064, 0.3012], ["O", "2i", 0.2146, 0.8675, 0.0493], ["O", "2i", 0.261, 0.5567, 0.253], ["O", "2i", 0.2809, 0.7112, 0.915], ["N", "2i", 0.1762, 0.1737, 0.9131], ["N", "2i", 0.2618, 0.3865, 0.1948], ["N", "2i", 0.36, 0.6312, 0.5574], ["N", "2i", 0.4267, 0.4384, 0.1564], ["H", "2i", 0.0308, 0.7336, 0.738], ["H", "2i", 0.0469, 0.4033, 0.6188], ["H", "2i", 0.0274, 0.2811, 0.0104], ["H", "2i", 0.1783, 0.8192, 0.1485], ["H", "2i", 0.2433, 0.7973, 0.0153], ["H", "2i", 0.2557, 0.7929, 0.8353], ["H", "2i", 0.2556, 0.4563, 0.9484], ["H", "2i", 0.3388, 0.7854, 0.6208], ["H", "2i", 0.3551, 0.4685, 0.5082], ["H", "2i", 0.3402, 0.0817, 0.8083], ["H", "2i", 0.3882, 0.6683, 0.8868], ["H", "2i", 0.4154, 0.7525, 0.2642], ["Br", "2i", 0.3226, 0.1608, 0.5111], ["Br", "2i", 0.3529, 0.0552, 0.2683]], "relaxed_in": "r²SCAN+rVV10", "starting_structure": "a measured one from the Crystallography Open Database"}, "values": {"stable_charges": null, "transition_levels": null, "formation_energy_with_fermi_level_at_valence_band_top_eV": null, "formation_energy_with_fermi_level_in_mid_gap_eV": null}, "ground_state": {"method": "r²SCAN+rVV10", "program": "our DFT code", "energy_above_hull_meV_per_atom": 301, "magnetic_order": "none"}, "notes_on_the_results": {"notes": ["Charges from +3 to −1 were calculated, in a supercell of 158 atoms whose images lie 11.5 Å apart. There, at one mean-value k-point, away from Γ, VASP relaxed nine defect structures with PBEsol, and then, with r²SCAN+rVV10, the best at each charge that the defect held. A relaxation stops, often at its first step in the second functional, once it is predicted to gain under 4 meV more in the first or 8 meV in the second, and that gain is counted. One that runs out of steps may have up to 50 meV left. The size correction (after Kumagai and Oba) uses a static permittivity of 3.2 to 4.8 by axis. Of the twelve sites that H has, only three were calculated.", "The band edges are HSE06's, by our DFT code, 3.3 eV apart. Aligned by the mean electrostatic potential, HSE06's valence-band top lies 0.41 eV below r²SCAN+rVV10's, and its conduction-band bottom 0.38 eV above r²SCAN+rVV10's, whose gap is 2.47 eV with the supercell's settings. Unless it is said below, a deep level stays put while those edges move, so its depth changes by that edge's shift.", "The defect's levels aren't settled, since at a charge of +2, 0 and −1 a run didn't finish or didn't settle.", "The study goes on without counting those runs of the defect, so none of the numbers below is settled. That leaves no calculated state at a charge of +2 and −1, though one there may be stable. It may lie far lower, so any formation energy below may be far too high, and any charge beyond those that were calculated is a guess. As the Fermi level rises through the gap, the defect's charge goes from +1 to 0. (+1/0) lies 0.14 eV above the valence-band top and 3.13 eV below the conduction-band bottom.", "At a charge of +1, its nearest C (at first 1.09 Å away) moves about 0.35 Å outwards. At a charge of 0, with one unpaired electron and 66% of the atoms' spin on one C, its nearest C (at first 1.09 Å away) moves about 0.15 Å outwards.", "Formation energy, not settled: 1.72 eV with the Fermi level in mid-gap (1.59 eV at the valence-band top and 1.72 eV at the conduction-band bottom), with a chemical potential, counted from the element at 0 K, of −0.66 eV for H, in equilibrium with elemental C, solid CO₂ from the Materials Project, solid NH₄Br from the Materials Project, solid C₃H₃O₃N₃ from the Materials Project and solid NH₄HCO₃ from the Materials Project. By these energies the crystal can't form from Br₂, H₂, N₂ and O₂ at 1000 K and 1 bar (−1.08 eV for Br, −0.71 eV for H, −1.03 eV for N and −1.10 eV for O), so, of the growths that its competing phases allow, the one that needs the least of those gases is taken, whether or not it is the best. These energies put the crystal 301 meV per atom above its competing phases of other formulas, so it is taken as level with them, which narrows the chemical potentials' range or fixes them.", "At a charge of +2, 0 and −1 at least one starting structure didn't settle, or rearranged the whole cell, and is left out. It didn't settle on every site, so a lower one may have been missed. (+1/0) lies inside r²SCAN+rVV10's own valence band, and is in the gap only if it really stays put while that edge moves to HSE06's.", "The remaining notes are on the crystal's structure and ground state.", "Its volume ends 6% smaller than in the measured structure from which it began. The calculation leaves out thermal and zero-point expansion."], "on_the_method": {"known_error": "This sort of defect wasn't checked systematically, but donors' levels deeper than 0.1 eV were 0.4 eV from measured ones on average, and anion vacancies' 0.6 eV; formation energies were 0.5 eV off for Schottky and Frenkel pairs, nearly all in halides, and a like calculation of neutral oxygen vacancies was 0.8 eV off."}}, "run_times": {"this_property": ["Our DFT code, r²SCAN single point, 2 runs (79 atoms): 13 s (12 k-points) and 40 s (60 k-points) on 16 vCPUs (AMD EPYC).", "Our DFT code, r²SCAN single point with band energies, 3 runs (79 atoms): from 23 s (36 k-points, bands at 4 k-points) to 39 s (12 k-points, bands at 60 k-points) on 16 vCPUs (AMD EPYC), summing to 95 s.", "Our DFT code, HSE06 single point with band energies (79 atoms, 12 k-points, bands at 5 k-points): 7.3 min on 32 vCPUs (AMD EPYC).", "Our DFT code, r²SCAN DFPT Γ-point phonons, permittivity and Born charges with their ground state (79 atoms, 24 k-points, further k-points of its own for the field's response): 6.2 min on 16 vCPUs (AMD EPYC).", "pydefect, finite-size charge corrections, 4 runs: 3 to 4 s each on 4 vCPUs (AMD EPYC), summing to 13 s.", "Its runs, timed or not, include those on the perfect crystal, and any on an element, but not those behind its hull of competing phases."]}}